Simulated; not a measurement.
{"formula": "C2H4N5NaO6", "space_group": "C2/c", "property": "electric field gradients and quadrupole couplings", "method": {"name": "r²SCAN+rVV10", "program": "dft", "known_error": "In our tests on 74 crystals, 83 quadrupole couplings of various elements lay typically 10% from the measured ones, and within 25% four times in five, though small ones can be far off."}, "notes": ["The gradients are for atoms at rest. Vzz is the tensor's principal value of largest size. A coupling is the size of eQVzz/h, for the isotope's tabulated quadrupole moment Q (Stone, IAEA, INDC(NDS)-0833, 2021). A site's number counts its element's sites in the structure's order.", "Our tests had no ²H, and no ¹⁴N in a molecule. Where water or a CH₃, NH₃ or NH₄ group turns, a measured coupling is an average, and can be far smaller.", "The remaining notes are on the crystal's structure and ground state.", "The gap in r²SCAN+rVV10 is typically 20 to 30% too narrow, by our tests."], "caution": "Some of these results are doubtful; see the notes after them.", "structure": {"cell": {"a": 15.285, "b": 8.682, "c": 6.491, "beta": 116.61}, "sites": [["Na", "4e", 0, 0.0687, 0.25], ["C", "8f", 0.0689, 0.4404, 0.2663], ["O", "8f", 0.0928, 0.1075, 0.6634], ["O", "8f", 0.1719, 0.2495, 0.2708], ["O", "8f", 0.2206, 0.4877, 0.2959], ["N", "4e", 0, 0.3417, 0.25], ["N", "8f", 0.0458, 0.4103, 0.7609], ["N", "8f", 0.1606, 0.388, 0.2799], ["H", "8f", 0.0907, 0.2139, 0.7106], ["H", "8f", 0.1607, 0.0865, 0.7012]], "relaxed_in": "r²SCAN+rVV10", "starting_structure": "a calculated one from the Materials Cloud three-dimensional crystals database, as copied in the data set Massive Atomic Diversity"}, "values": {"sites": {"Na": {"Vzz_1e21_V_per_m2": 0.77, "asymmetry": 0.85, "Vzz_axis": "at 50° to its shortest bond (to O)", "isotope": "23Na", "quadrupole_coupling_size_MHz": 1.93, "highest_NQR_line_MHz": 1.07}, "C": {"Vzz_1e21_V_per_m2": 1.45, "asymmetry": 0.08}, "O1": {"Vzz_1e21_V_per_m2": -13.8, "asymmetry": 0.82, "isotope": "17O", "quadrupole_coupling_size_MHz": 8.56, "highest_NQR_line_MHz": 2.33}, "O2": {"Vzz_1e21_V_per_m2": -22.5, "asymmetry": 0.61, "isotope": "17O", "quadrupole_coupling_size_MHz": 13.9, "highest_NQR_line_MHz": 3.93}, "O3": {"Vzz_1e21_V_per_m2": -21.4, "asymmetry": 0.75, "isotope": "17O", "quadrupole_coupling_size_MHz": 13.2, "highest_NQR_line_MHz": 3.65}, "N1": {"Vzz_1e21_V_per_m2": -7.81, "asymmetry": 0.06, "isotope": "14N", "quadrupole_coupling_size_MHz": 3.86, "highest_NQR_line_MHz": 2.95}, "N2": {"Vzz_1e21_V_per_m2": -8.74, "asymmetry": 0.42, "isotope": "14N", "quadrupole_coupling_size_MHz": 4.32, "highest_NQR_line_MHz": 3.7}, "N3": {"Vzz_1e21_V_per_m2": -1.83, "asymmetry": 0.28, "isotope": "14N", "quadrupole_coupling_size_MHz": 0.905, "highest_NQR_line_MHz": 0.741}, "H1": {"Vzz_1e21_V_per_m2": 3.54, "asymmetry": 0.13, "isotope": "2H", "quadrupole_coupling_size_MHz": 0.245, "highest_NQR_line_MHz": 0.191}, "H2": {"Vzz_1e21_V_per_m2": 3.88, "asymmetry": 0.12, "isotope": "2H", "quadrupole_coupling_size_MHz": 0.268, "highest_NQR_line_MHz": 0.209}}}, "ground_state": {"method": "r²SCAN+rVV10", "program": "dft", "energy_above_hull_meV_per_atom": 491, "magnetic_order": "none"}, "notes_on_the_results": {"notes": ["Where the asymmetry is near 1, Vzz's sign and axis say little."]}, "run_times": {"this_property": ["r²SCAN+rVV10 single point with electric field gradients (36 atoms, 126 k-points): 22 s on 16 vCPUs (Intel Xeon)."]}}